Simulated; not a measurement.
{"formula": "Sn2OF2", "space_group": "C2/m", "property": "quasiparticle band gap", "method": {"name": "G₀W₀ from r²SCAN, without phonons or spin–orbit coupling, but for the values that name the coupling", "program": "dft", "known_error": "In our tests on 25 oxides such as SnO₂, CaO and LaAlO₃, G₀W₀ from r²SCAN missed 12 measured band gaps by 0.4 eV on average, either way, and lay 0.3 above 13 edges of absorption."}, "notes": ["For the gap with spin–orbit coupling, each band edge is moved as the coupling moves it in r²SCAN.", "Excitons absorb light below this gap: by some tens of meV in a covalent semiconductor, by up to several tenths of an eV in an oxide, and by 1 to 4 eV where molecular ions or separate groups, such as NO₂⁻ or VO₄³⁻, hold them.", "The DFT code gives the quasiparticle levels, and our own scripts extrapolate them in plane waves and k-points and interpolate them onto a denser mesh of k-points.", "Coordinates of k are in the reciprocal axes of the conventional cell."], "caution": "Some of these results are doubtful; see the notes after them.", "structure": {"cell": {"a": 9.216, "b": 7.872, "c": 5.013, "beta": 97.35}, "sites": [["Sn", "4g", 0, 0.2083, 0], ["Sn", "4i", 0.288, 0, 0.4861], ["O", "4i", 0.1071, 0, 0.1987], ["F", "8j", 0.1768, 0.1816, 0.7046]], "relaxed_in": "r²SCAN+rVV10", "starting_structure": "a measured one from the Crystallography Open Database"}, "values": {"band_gap_eV": 4.04, "gap_type": "indirect", "valence_top_at": "zone-boundary point k = (0.5, 0.5, 0)", "conduction_bottom_at": "Γ", "least_direct_gap_eV": 4.2, "least_direct_gap_at": "near k = (0, 0.17, 0)", "numerical_error_eV": 0.08, "quasiparticle_weight_at_valence_top": 0.79, "quasiparticle_weight_at_conduction_bottom": 0.81, "gap_between_the_same_states_in_r²SCAN_eV": 2.67, "gap_between_the_same_states_with_bare_exchange_eV": 8.5, "band_gap_with_spin_orbit_eV": 4.02, "least_direct_gap_with_spin_orbit_eV": 4.18}, "ground_state": {"method": "r²SCAN+rVV10", "program": "dft", "energy_above_hull_meV_per_atom": 15, "band_gap_eV": 2.62, "band_gap_with_spin_orbit_eV": 2.61, "magnetic_order": "none"}, "notes_on_the_results": {"notes": ["G₀W₀ starts from r²SCAN without rVV10, whose gap on this structure is 2.66 eV.", "In r²SCAN+rVV10 the valence-band top is at a point near k = (0, 0.36, 0), where G₀W₀'s band is too near its own top to tell which is higher.", "On 32 k-points, with the screening and the empty bands cut off at 100 eV, G₀W₀'s gap is an unconverged 3.71 eV. Extrapolating the mesh, from 16 and 32 points, changes that by −0.01 eV. Extrapolating the basis, by runs with harder PAW files and cutoffs of up to 260 eV on a coarser mesh, and by a remainder that is fitted to higher cutoffs in small cells, changes it by +0.34 eV. The numerical error is about ±0.08 eV, mostly from the basis.", "Spin–orbit coupling changes r²SCAN's gap by under 0.02 eV.", "The remaining notes are on the crystal's structure and ground state.", "Learned potentials relaxed some other structures of this formula and put them higher, and DFT didn't calculate them, so one may still be lower."]}, "run_times": {"this_property": ["G₀W₀@r²SCAN quasiparticle energies with their ground state, 4 runs (10 atoms): from 9 s (3 k-points, 458 bands, 100 eV screening cutoff) to 21 s (3 k-points, 932 bands, 165 eV screening cutoff) on 4 vCPUs (AMD EPYC), summing to 66 s.", "G₀W₀@r²SCAN quasiparticle energies with their ground state, 2 runs (10 atoms): 10 s (32 k-points, 458 bands, 100 eV screening cutoff) and 19 s (3 k-points, 1,781 bands, 260 eV screening cutoff) on 16 vCPUs (AMD EPYC).", "r²SCAN+rVV10 single point with band energies (10 atoms, 54 k-points, bands at 10 k-points): 6 s on 4 vCPUs (AMD EPYC).", "r²SCAN single point, 2 runs (10 atoms): 6 s (54 k-points) and 13 s (224 k-points) on 4 vCPUs (AMD EPYC).", "r²SCAN single point with band energies, 4 runs (10 atoms, 54 k-points): from 4 s (bands at 1 k-point) to 16 s (bands at 113 k-points) on 4 vCPUs, summing to 35 s.", "r²SCAN+SOC single point with band energies (10 atoms, 54 k-points, with a search for the band edges over many further k-points): 43 s on 4 vCPUs (Intel Xeon Platinum 8488C).", "r²SCAN+rVV10 single point with band energies (10 atoms, 54 k-points, bands at 2 k-points): 7 s on 4 vCPUs (AMD EPYC).", "Together these used 19 vCPU-minutes."]}}